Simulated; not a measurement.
{"formula": "CsHPO3F", "space_group": "P-1", "property": "effective masses", "method": {"name": "r²SCAN without spin–orbit coupling or phonons, as the bare bands' conductivity masses, averaged over each edge's carriers at 300 K", "program": "The DFT code and BoltzTraP2 26.3.1", "known_error": "We have no test on bands as narrow as its holes', whose masses depend strongly on the functional, and whose real carriers often hop as small polarons, while in our tests the electrons' masses of 12 semiconductors were 8% off HSE06's."}, "notes": ["A carrier's mass is the harmonic mean over directions.", "The distance to the next band is the least at one k-point, among the states within 0.1 eV of the edge.", "Values are capped at 50 mₑ. A heavier mass is only rough, and the interpolation's noise can make it far too light.", "The remaining notes are on the crystal's structure and ground state.", "The gap in r²SCAN is typically 20 to 30% too narrow, by our tests."], "values": {"electron_mass_mₑ": 0.5, "electron_masses_by_direction_mₑ": {"at 9° from [011]": 0.48, "at 6° from the normal to the bc plane": 0.49, "at 17° from b": 0.53}, "electron_density_of_states_mass_mₑ": 0.49, "effective_density_of_conduction_states_at_300_K_per_cm3": 8.7e+18, "conduction_bottom_at": "Γ", "distance_to_the_next_conduction_band_eV": 2.15, "hole_mass_mₑ": 9.4, "hole_masses_by_direction_mₑ": {"at 2° from b": 3.5, "at 16° from [10−1]": 35, "at 21° from [101]": "over 50"}, "hole_density_of_states_mass_mₑ": 10, "effective_density_of_valence_states_at_300_K_per_cm3": 8.3e+20, "valence_top_at": "Γ", "distance_to_the_next_valence_band_eV": 0.27}, "structure": {"cell": {"a": 5.459, "b": 5.911, "c": 7.741, "alpha": 110.2, "beta": 102.01, "gamma": 91.68}, "sites": [["Cs", "2i", 0.0967, 0.363, 0.2315], ["H", "2i", 0.4639, 0.8144, 0.5364], ["P", "2i", 0.3388, 0.1341, 0.7333], ["O", "2i", 0.1153, 0.1694, 0.8163], ["O", "2i", 0.36, 0.8561, 0.6368], ["O", "2i", 0.3828, 0.2736, 0.6108], ["F", "2i", 0.4198, 0.7862, 0.0941]], "relaxed_in": "r²SCAN", "starting_structure": "a calculated one from the Materials Project"}, "ground_state": {"method": "r²SCAN", "program": "dft", "energy_above_hull_meV_per_atom": 0, "magnetic_order": "none"}, "notes_on_the_results": {"notes": ["Holes, whose edge lies at Γ: 3.55 mₑ at 2° from b, 35.0 at 16° from [10−1] and 120 at 21° from [101], with a harmonic mean of 9.41. Their density-of-states mass, with all bands and valleys, is 10.3 mₑ. At the edge's own wavevector, the next band lies 0.47 eV lower. Among the states within 0.1 eV of the edge, that vertical distance falls to about 0.27 eV."]}, "run_times": {"this_property": ["r²SCAN single point with band energies, 5 runs (14 atoms, 48 k-points): from 9 s (bands at 293 k-points) to 15 s (bands at 320 k-points) on 16 vCPUs, summing to 61 s.", "BoltzTraP2, band interpolation and Boltzmann transport (14 atoms, 4 bands, 624 irreducible k-points): 8 s on 4 vCPUs (Intel Xeon).", "Together these used 17 vCPU-minutes."]}}